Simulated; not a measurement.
{"formula": "NaUO2Br2", "space_group": "Amm2", "property": "effective masses", "method": {"name": "r²SCAN+U without spin–orbit coupling or phonons, as the bare bands' conductivity masses, averaged over each edge's carriers at 300 K", "program": "The DFT code and BoltzTraP2 26.3.1"}, "notes": ["A carrier's mass is the harmonic mean over directions.", "The distance to the next band is the least at one k-point, among the states within 0.1 eV of the edge.", "The masses are averaged over magnetic domains.", "The moments are held in their order, which a real crystal may have lost at 300 K. Another order, even of nearly the same energy, can halve or double a heavy mass.", "Values are capped at 50 mₑ. A heavier mass is only rough, and the interpolation's noise can make it far too light.", "These masses can depend strongly on the U, and with the same U two codes differed by a quarter in one of our tests. Real carriers in such a crystal may hop as small polarons, which are left out.", "In reality an actinide's 5f bands are much changed by spin–orbit coupling and by correlation, which are left out, so the figures for any edge that is made of them are only a rough guide.", "The remaining notes are on the crystal's structure and ground state.", "The ground state's moments on uranium are the spins alone, without the orbital moments that spin–orbit coupling brings. The real moments on uranium, and their order, may be quite different, or they may vanish.", "In our tests on UO₂, CeO₂ and CeF₃, the gap in r²SCAN+U was about 1 to 3 eV too narrow (against the measured gaps in Chen and Kaltsoyannis, J. Phys. Chem. C 126, 11426, 2022; Lukens et al., Chemical Science, 2023; and Itoh et al., Journal of Luminescence, 2009).", "With spin–orbit coupling a gap in r²SCAN+U is usually too narrow, so it needn't be nearer the real one than the gap without.", "r²SCAN+U can choose the wrong magnetic order, or give one to a crystal that really has none."], "caution": "Some of these results are doubtful; see the notes after them.", "values": {"electron_mass_mₑ": 9.1, "electron_masses_by_direction_mₑ": {"along a": 8.1, "along b": 8.5, "along c": 11}, "electron_density_of_states_mass_mₑ": 6.2, "effective_density_of_conduction_states_at_300_K_per_cm3": 3.9e+20, "distance_to_the_next_conduction_band_of_its_spin_eV": 0.19, "hole_mass_mₑ": "over 50", "hole_masses_by_direction_mₑ": {"along a": "over 50", "along b": "over 50", "along c": "over 50"}, "hole_density_of_states_mass_mₑ": 34, "effective_density_of_valence_states_at_300_K_per_cm3": 5.1e+21, "distance_to_the_next_valence_band_of_its_spin_eV": 0.43}, "structure": {"cell": {"a": 4.13, "b": 4.141, "c": 17.986}, "sites": [["Na", "2a", 0, 0, 0], ["U", "2b", 0.5, 0, 0.2733], ["O", "2a", 0, 0, 0.2768], ["O", "2b", 0.5, 0, 0.7774], ["Br", "2b", 0.5, 0, 0.1154], ["Br", "2b", 0.5, 0, 0.4368]], "relaxed_in": "r²SCAN+U (U = 1 eV on uranium)", "starting_structure": "a calculated one, made by putting other elements into a structure from the Materials Project or the Crystallography Open Database and relaxing it with the learned potential PET-OMat"}, "ground_state": {"method": "r²SCAN+U", "program": "dft", "energy_above_hull_meV_per_atom": 43, "magnetic_order": "antiferromagnetic"}, "notes_on_the_results": {"notes": ["Holes: 820 mₑ along a, 820 along b and over 100000 along c, with a harmonic mean of 1200. Their density-of-states mass, with all bands and valleys, is 34.4 mₑ. At the edge's own wavevector, the next band of its spin lies 0.48 eV lower. Among the states within 0.1 eV of the edge, that vertical distance falls to about 0.43 eV.", "The magnetic cell is twice as large as the crystal's primitive cell. That folds the bands, so the next band can be the same one, brought from another wavevector."], "on_the_method": {"known_error": "We have no test on magnets or on bands as narrow as its electrons' and holes', whose masses depend strongly on the functional and the U, and whose real carriers often hop as small polarons."}}, "run_times": {"this_property": ["r²SCAN+U single point with band energies, 5 runs (12 atoms, 192 k-points, spin-polarised): from 1.8 min (bands at 1 k-point) to 4.6 min (bands at 320 k-points) on 16 vCPUs (Intel Xeon), summing to 14 min.", "BoltzTraP2, band interpolation and Boltzmann transport (12 atoms, 16 bands, 191 irreducible k-points): 6 s on 4 vCPUs (AMD EPYC).", "Together these used 3.7 vCPU-hours."]}}